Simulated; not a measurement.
{"series": "The ions of WX, in the gas", "what_changes": "the ligand X", "about": "These values are gathered from the members' own records, and the series may have further members that aren't given here. A pair of members is compared in the methods that have both. The methods disagree on it if two put it in opposite orders, each by more than any stated margin, and it's otherwise too close to tell if one is within that margin. Signs are counted likewise. A percentage is null where the mean size is within the margin. Agreement between methods doesn't show that they're right.", "quantities": [{"quantity": "the vertical ionisation energy, in eV", "methods_and_checks": ["Single points in PySCF, in a triple-zeta basis with diffuse functions (quadruple zeta for CCSD(T)), on ωB97X-D3(BJ) structures, with a shared spin–orbit shift and, unless the value is vertical, zero-point energy. A member may never have been made. The check that follows covers only the members that are marked as within it. On 24 measured vertical ionisation energies of transition metals' compounds (d⁰ and d¹⁰ halides and oxides, metallocenes and two carbonyls), ωB97M-V is off by a mean of 0.22 eV (2.3%), which passes the limit of 5% that was set beforehand, as do its trends."], "members": [{"member": "WCp (X = Cp)", "note": "The sextet of WCp lies too close to its quartet to be sure of its spin. WCp keeps 1 imaginary mode, of up to 73i cm⁻¹, which pushing the atoms that way didn't remove.", "ωB97M-V": 6.05, "PBE0-D3(BJ)": 6.18, "r²SCAN-D4": 6.24, "B2GP-PLYP-D3(BJ)": 6.1, "CCSD(T)": 6.19}, {"member": "WH (X = H)", "note": "The spin–orbit shift, which is only rough for a transition metal's ions, is 0.22 eV for this value.", "ωB97M-V": 7.93, "PBE0-D3(BJ)": 8.13, "r²SCAN-D4": 8.22, "B2GP-PLYP-D3(BJ)": 7.91, "CCSD(T)": 7.98}, {"member": "WMe (X = Me)", "ωB97M-V": 7.4, "PBE0-D3(BJ)": 7.53, "r²SCAN-D4": 7.56, "B2GP-PLYP-D3(BJ)": 7.36, "CCSD(T)": 7.45}, {"member": "WF (X = F)", "note": "The spin–orbit shift, which is only rough for a transition metal's ions, is 0.11 eV for this value.", "ωB97M-V": 8.18, "PBE0-D3(BJ)": 8.32, "r²SCAN-D4": 8.32, "B2GP-PLYP-D3(BJ)": 8.14, "CCSD(T)": 8.19}, {"member": "WCl (X = Cl)", "note": "The spin–orbit shift, which is only rough for a transition metal's ions, is 0.10 eV for this value.", "ωB97M-V": 8.08, "PBE0-D3(BJ)": 8.16, "r²SCAN-D4": 8.16, "B2GP-PLYP-D3(BJ)": 8.02, "CCSD(T)": 8.07}, {"member": "WBr (X = Br)", "note": "The spin–orbit shift, which is only rough for a transition metal's ions, is 0.14 eV for this value.", "ωB97M-V": 7.96, "PBE0-D3(BJ)": 8.0, "r²SCAN-D4": 7.99, "B2GP-PLYP-D3(BJ)": 7.87, "CCSD(T)": 7.92}, {"member": "WI (X = I)", "note": "The spin–orbit shift, which is only rough for a transition metal's ions, is 0.22 eV for this value.", "ωB97M-V": 7.71, "PBE0-D3(BJ)": 7.69, "r²SCAN-D4": 7.67, "B2GP-PLYP-D3(BJ)": 7.56, "CCSD(T)": 7.59}, {"member": "W(NH2) (X = NH2, amido)", "note": "The methods disagree on the spin of W(NH2): the sextet is lower in PBE0-D3(BJ) and r²SCAN-D4, by up to 0.19 eV. The relaxed W(NH2) is taken as the quartet in every method.", "ωB97M-V": 6.98, "PBE0-D3(BJ)": 6.61, "r²SCAN-D4": 6.49, "B2GP-PLYP-D3(BJ)": 6.83, "CCSD(T)": 6.9}, {"member": "W(NMe2) (X = NMe2, dimethylamido)", "ωB97M-V": 6.58, "PBE0-D3(BJ)": 6.15, "r²SCAN-D4": 6.03, "B2GP-PLYP-D3(BJ)": 6.45, "CCSD(T)": 6.5}, {"member": "W(OH) (X = OH, hydroxo)", "note": "The methods disagree on the spin of W(OH): the sextet is lower in PBE0-D3(BJ) and r²SCAN-D4, by up to 0.45 eV. The relaxed W(OH) is taken as the quartet in every method.", "ωB97M-V": 7.56, "PBE0-D3(BJ)": 7.21, "r²SCAN-D4": 7.08, "B2GP-PLYP-D3(BJ)": 7.4, "CCSD(T)": 7.47}, {"member": "W(OMe) (X = OMe, methoxo)", "note": "The methods disagree on the spin of W(OMe): the sextet is lower in PBE0-D3(BJ) and r²SCAN-D4, by up to 0.33 eV. The relaxed W(OMe) is taken as the quartet in every method.", "ωB97M-V": 7.25, "PBE0-D3(BJ)": 6.87, "r²SCAN-D4": 6.73, "B2GP-PLYP-D3(BJ)": 7.06, "CCSD(T)": 7.16}], "agreement": {"margin": 0.05, "all methods": {"on_each_member's_sign": {"agree": 11, "disagree": 0}, "on_each_pair's_order": {"agree": 51, "disagree": 3, "too_close_to_tell": 1}}, "PBE0-D3(BJ) against ωB97M-V": {"on_each_member's_sign": {"agree": 11, "disagree": 0}, "on_each_pair's_order": {"agree": 51, "disagree": 1, "too_close_to_tell": 3}, "mean_difference": -0.0755, "mean_absolute_difference_as_percent_of_the_mean_size": 2.8, "mean_absolute_difference_in_changes_between_members_as_percent_of_their_mean_size": 36.6}, "r²SCAN-D4 against ωB97M-V": {"on_each_member's_sign": {"agree": 11, "disagree": 0}, "on_each_pair's_order": {"agree": 51, "disagree": 3, "too_close_to_tell": 1}, "mean_difference": -0.108, "mean_absolute_difference_as_percent_of_the_mean_size": 3.6, "mean_absolute_difference_in_changes_between_members_as_percent_of_their_mean_size": 48.7}, "B2GP-PLYP-D3(BJ) against ωB97M-V": {"on_each_member's_sign": {"agree": 11, "disagree": 0}, "on_each_pair's_order": {"agree": 53, "disagree": 0, "too_close_to_tell": 2}, "mean_difference": -0.0891, "mean_absolute_difference_as_percent_of_the_mean_size": 1.3, "mean_absolute_difference_in_changes_between_members_as_percent_of_their_mean_size": 11.2}, "CCSD(T) against ωB97M-V": {"on_each_member's_sign": {"agree": 11, "disagree": 0}, "on_each_pair's_order": {"agree": 53, "disagree": 0, "too_close_to_tell": 2}, "mean_difference": -0.0236, "mean_absolute_difference_as_percent_of_the_mean_size": 0.9, "mean_absolute_difference_in_changes_between_members_as_percent_of_their_mean_size": 11.9}}}, {"quantity": "the adiabatic ionisation energy, in eV", "methods_and_checks": ["Single points in PySCF, in a triple-zeta basis with diffuse functions (quadruple zeta for CCSD(T)), on ωB97X-D3(BJ) structures, with a shared spin–orbit shift and, unless the value is vertical, zero-point energy. A member may never have been made. Each ion has the lowest form that any start reached. Other isomers weren't searched for, and may lie lower. The check that follows covers only the members that are marked as within it. On 23 measured adiabatic ionisation energies of transition metals' compounds (small oxides, carbonyls, Cp compounds and three monofluorides), ωB97M-V is off by a mean of 0.22 eV (2.9%), which passes the limit of 5% that was set beforehand, as do its trends."], "members": [{"member": "WCp (X = Cp)", "note": "The methods disagree on the spin of WCp⁺: the triplet is lower in B2GP-PLYP-D3(BJ), by up to 0.04 eV. The relaxed WCp⁺ is taken as the quintet in every method. With the spin–orbit shift, which the relaxation lacks, the relaxed WCp⁺ is 0.10 eV higher than at the neutral's structure, so it may not be the lowest form. Its own record has more doubts.", "ωB97M-V": 6.2, "PBE0-D3(BJ)": 6.23, "r²SCAN-D4": 6.22, "B2GP-PLYP-D3(BJ)": 6.3, "CCSD(T)": 6.32}, {"member": "WH (X = H)", "note": "The spin–orbit shift, which is only rough for a transition metal's ions, is 0.23 eV for this value.", "ωB97M-V": 7.92, "PBE0-D3(BJ)": 8.12, "r²SCAN-D4": 8.21, "B2GP-PLYP-D3(BJ)": 7.9, "CCSD(T)": 7.98}, {"member": "WMe (X = Me)", "ωB97M-V": 7.29, "PBE0-D3(BJ)": 7.39, "r²SCAN-D4": 7.4, "B2GP-PLYP-D3(BJ)": 7.25, "CCSD(T)": 7.34}, {"member": "WF (X = F)", "note": "The spin–orbit shift, which is only rough for a transition metal's ions, is 0.12 eV for this value.", "ωB97M-V": 7.97, "PBE0-D3(BJ)": 8.08, "r²SCAN-D4": 8.09, "B2GP-PLYP-D3(BJ)": 7.93, "CCSD(T)": 8.0}, {"member": "WCl (X = Cl)", "note": "The spin–orbit shift, which is only rough for a transition metal's ions, is 0.11 eV for this value.", "ωB97M-V": 7.91, "PBE0-D3(BJ)": 7.97, "r²SCAN-D4": 7.98, "B2GP-PLYP-D3(BJ)": 7.84, "CCSD(T)": 7.91}, {"member": "WBr (X = Br)", "note": "The spin–orbit shift, which is only rough for a transition metal's ions, is 0.15 eV for this value.", "ωB97M-V": 7.81, "PBE0-D3(BJ)": 7.84, "r²SCAN-D4": 7.84, "B2GP-PLYP-D3(BJ)": 7.72, "CCSD(T)": 7.79}, {"member": "WI (X = I)", "note": "The spin–orbit shift, which is only rough for a transition metal's ions, is 0.22 eV for this value.", "ωB97M-V": 7.64, "PBE0-D3(BJ)": 7.63, "r²SCAN-D4": 7.63, "B2GP-PLYP-D3(BJ)": 7.5, "CCSD(T)": 7.55}, {"member": "W(NH2) (X = NH2, amido)", "note": "The methods disagree on the spin of W(NH2): the sextet is lower in PBE0-D3(BJ) and r²SCAN-D4, by up to 0.19 eV. The relaxed W(NH2) is taken as the quartet in every method.", "ωB97M-V": 6.98, "PBE0-D3(BJ)": 6.6, "r²SCAN-D4": 6.48, "B2GP-PLYP-D3(BJ)": 6.83, "CCSD(T)": 6.9}, {"member": "W(NMe2) (X = NMe2, dimethylamido)", "ωB97M-V": 6.56, "PBE0-D3(BJ)": 6.14, "r²SCAN-D4": 6.01, "B2GP-PLYP-D3(BJ)": 6.41, "CCSD(T)": 6.48}, {"member": "W(OH) (X = OH, hydroxo)", "note": "The methods disagree on the spin of W(OH): the sextet is lower in PBE0-D3(BJ) and r²SCAN-D4, by up to 0.45 eV. The relaxed W(OH) is taken as the quartet in every method.", "ωB97M-V": 7.5, "PBE0-D3(BJ)": 7.15, "r²SCAN-D4": 7.03, "B2GP-PLYP-D3(BJ)": 7.35, "CCSD(T)": 7.43}, {"member": "W(OMe) (X = OMe, methoxo)", "note": "The methods disagree on the spin of W(OMe): the sextet is lower in PBE0-D3(BJ) and r²SCAN-D4, by up to 0.33 eV. The relaxed W(OMe) is taken as the quartet in every method.", "ωB97M-V": 7.18, "PBE0-D3(BJ)": 6.81, "r²SCAN-D4": 6.68, "B2GP-PLYP-D3(BJ)": 7.0, "CCSD(T)": 7.11}], "agreement": {"margin": 0.05, "all methods": {"on_each_member's_sign": {"agree": 11, "disagree": 0}, "on_each_pair's_order": {"agree": 51, "disagree": 2, "too_close_to_tell": 2}}, "PBE0-D3(BJ) against ωB97M-V": {"on_each_member's_sign": {"agree": 11, "disagree": 0}, "on_each_pair's_order": {"agree": 51, "disagree": 2, "too_close_to_tell": 2}, "mean_difference": -0.0909, "mean_absolute_difference_as_percent_of_the_mean_size": 2.5, "mean_absolute_difference_in_changes_between_members_as_percent_of_their_mean_size": 39.2}, "r²SCAN-D4 against ωB97M-V": {"on_each_member's_sign": {"agree": 11, "disagree": 0}, "on_each_pair's_order": {"agree": 51, "disagree": 2, "too_close_to_tell": 2}, "mean_difference": -0.126, "mean_absolute_difference_as_percent_of_the_mean_size": 3.3, "mean_absolute_difference_in_changes_between_members_as_percent_of_their_mean_size": 51.5}, "B2GP-PLYP-D3(BJ) against ωB97M-V": {"on_each_member's_sign": {"agree": 11, "disagree": 0}, "on_each_pair's_order": {"agree": 53, "disagree": 0, "too_close_to_tell": 2}, "mean_difference": -0.0845, "mean_absolute_difference_as_percent_of_the_mean_size": 1.4, "mean_absolute_difference_in_changes_between_members_as_percent_of_their_mean_size": 13.6}, "CCSD(T) against ωB97M-V": {"on_each_member's_sign": {"agree": 11, "disagree": 0}, "on_each_pair's_order": {"agree": 53, "disagree": 0, "too_close_to_tell": 2}, "mean_difference": -0.0136, "mean_absolute_difference_as_percent_of_the_mean_size": 0.8, "mean_absolute_difference_in_changes_between_members_as_percent_of_their_mean_size": 12.1}}}, {"quantity": "the adiabatic electron affinity, in eV", "methods_and_checks": ["Single points in PySCF, in a triple-zeta basis with diffuse functions (quadruple zeta for CCSD(T)), on ωB97X-D3(BJ) structures, with a shared spin–orbit shift and, unless the value is vertical, zero-point energy. A member may never have been made. Each ion has the lowest form that any start reached. Other isomers weren't searched for, and may lie lower. The check that follows covers only the members that are marked as within it. On 36 measured adiabatic electron affinities of transition metals' compounds (mostly oxides and carbonyls, with only two halides), ωB97M-V is off by a mean of 0.20 eV (9.8%), which passes the limit of 12% that was set beforehand, as do its trends."], "members": [{"member": "WCp (X = Cp)", "note": "It's within the check. The methods disagree on the spin of WCp⁻: the singlet is lower in B2GP-PLYP-D3(BJ), by up to 0.04 eV. The relaxed WCp⁻ is taken as the triplet in every method. In B2GP-PLYP-D3(BJ) the vertical affinity is above the adiabatic one, by up to 0.11 eV in electronic energy, which a method's own lowest structures and states couldn't give. These are single points on ωB97X-D3(BJ)'s, so at least one of the two values is poor there. Its own record has more doubts.", "ωB97M-V": 0.8, "PBE0-D3(BJ)": 0.68, "r²SCAN-D4": 0.79, "B2GP-PLYP-D3(BJ)": 0.71, "CCSD(T)": 1.02}, {"member": "WH (X = H)", "note": "The spin–orbit shift, which is only rough for a transition metal's ions, is 0.19 eV for this value. In the reference determinant of B2GP-PLYP-D3(BJ), WH⁻ is a mixture of spins (⟨S²⟩ is 6.48, against 6.00 for a pure quintet), which makes B2GP-PLYP-D3(BJ) less sure.", "ωB97M-V": 0.99, "PBE0-D3(BJ)": 0.74, "r²SCAN-D4": 0.75, "B2GP-PLYP-D3(BJ)": 0.84, "CCSD(T)": 1.02}, {"member": "WMe (X = Me)", "ωB97M-V": 0.91, "PBE0-D3(BJ)": 0.62, "r²SCAN-D4": 0.61, "B2GP-PLYP-D3(BJ)": 0.78, "CCSD(T)": 0.95}, {"member": "WF (X = F)", "ωB97M-V": 1.36, "PBE0-D3(BJ)": 1.04, "r²SCAN-D4": 0.97, "B2GP-PLYP-D3(BJ)": 1.24, "CCSD(T)": 1.34}, {"member": "WCl (X = Cl)", "note": "The spin–orbit shift, which is only rough for a transition metal's ions, is 0.25 eV for this value.", "ωB97M-V": 1.68, "PBE0-D3(BJ)": 1.35, "r²SCAN-D4": 1.28, "B2GP-PLYP-D3(BJ)": 1.55, "CCSD(T)": 1.67}, {"member": "WBr (X = Br)", "note": "The methods disagree on the spin of WBr⁻: the septet is lower in r²SCAN-D4, by up to 0.07 eV. The relaxed WBr⁻ is taken as the quintet in every method. The spin–orbit shift, which is only rough for a transition metal's ions, is 0.26 eV for this value.", "ωB97M-V": 1.74, "PBE0-D3(BJ)": 1.4, "r²SCAN-D4": 1.34, "B2GP-PLYP-D3(BJ)": 1.59, "CCSD(T)": 1.73}, {"member": "WI (X = I)", "note": "The methods disagree on the spin of WI⁻: the septet is lower in PBE0-D3(BJ) and r²SCAN-D4, by up to 0.22 eV. The relaxed WI⁻ is taken as the quintet in every method. The spin–orbit shift, which is only rough for a transition metal's ions, is 0.26 eV for this value.", "ωB97M-V": 1.81, "PBE0-D3(BJ)": 1.47, "r²SCAN-D4": 1.41, "B2GP-PLYP-D3(BJ)": 1.63, "CCSD(T)": 1.77}, {"member": "W(NH2) (X = NH2, amido)", "note": "The methods disagree on the spin of W(NH2): the sextet is lower in PBE0-D3(BJ) and r²SCAN-D4, by up to 0.19 eV. The relaxed W(NH2) is taken as the quartet in every method. In r²SCAN-D4 the adiabatic affinity is above the vertical detachment energy, by up to 0.17 eV in electronic energy, which a method's own lowest structures and states couldn't give. These are single points on ωB97X-D3(BJ)'s, so at least one of the two values is poor there.", "ωB97M-V": 0.52, "PBE0-D3(BJ)": 0.61, "r²SCAN-D4": 0.69, "B2GP-PLYP-D3(BJ)": 0.46, "CCSD(T)": 0.59}, {"member": "W(NMe2) (X = NMe2, dimethylamido)", "ωB97M-V": 0.42, "PBE0-D3(BJ)": 0.46, "r²SCAN-D4": 0.51, "B2GP-PLYP-D3(BJ)": 0.27, "CCSD(T)": 0.41}, {"member": "W(OH) (X = OH, hydroxo)", "note": "The methods disagree on the spin of W(OH): the sextet is lower in PBE0-D3(BJ) and r²SCAN-D4, by up to 0.45 eV. The relaxed W(OH) is taken as the quartet in every method. In PBE0-D3(BJ) and r²SCAN-D4 the adiabatic affinity is above the vertical detachment energy, by up to 0.41 eV in electronic energy, which a method's own lowest structures and states couldn't give. These are single points on ωB97X-D3(BJ)'s, so at least one of the two values is poor there.", "ωB97M-V": 0.83, "PBE0-D3(BJ)": 0.93, "r²SCAN-D4": 1.01, "B2GP-PLYP-D3(BJ)": 0.79, "CCSD(T)": 0.91}, {"member": "W(OMe) (X = OMe, methoxo)", "note": "The methods disagree on the spin of W(OMe): the sextet is lower in PBE0-D3(BJ) and r²SCAN-D4, by up to 0.33 eV. The relaxed W(OMe) is taken as the quartet in every method. In PBE0-D3(BJ) and r²SCAN-D4 the adiabatic affinity is above the vertical detachment energy, by up to 0.28 eV in electronic energy, which a method's own lowest structures and states couldn't give. These are single points on ωB97X-D3(BJ)'s, so at least one of the two values is poor there.", "ωB97M-V": 0.74, "PBE0-D3(BJ)": 0.83, "r²SCAN-D4": 0.89, "B2GP-PLYP-D3(BJ)": 0.65, "CCSD(T)": 0.8}], "agreement": {"margin": 0.05, "all methods": {"on_each_member's_sign": {"agree": 11, "disagree": 0}, "on_each_pair's_order": {"agree": 43, "disagree": 8, "too_close_to_tell": 4}}, "PBE0-D3(BJ) against ωB97M-V": {"on_each_member's_sign": {"agree": 11, "disagree": 0}, "on_each_pair's_order": {"agree": 46, "disagree": 6, "too_close_to_tell": 3}, "mean_difference": -0.152, "mean_absolute_difference_as_percent_of_the_mean_size": 19.6, "mean_absolute_difference_in_changes_between_members_as_percent_of_their_mean_size": 38.1}, "r²SCAN-D4 against ωB97M-V": {"on_each_member's_sign": {"agree": 11, "disagree": 0}, "on_each_pair's_order": {"agree": 45, "disagree": 7, "too_close_to_tell": 3}, "mean_difference": -0.141, "mean_absolute_difference_as_percent_of_the_mean_size": 23.1, "mean_absolute_difference_in_changes_between_members_as_percent_of_their_mean_size": 50.7}, "B2GP-PLYP-D3(BJ) against ωB97M-V": {"on_each_member's_sign": {"agree": 11, "disagree": 0}, "on_each_pair's_order": {"agree": 50, "disagree": 0, "too_close_to_tell": 5}, "mean_difference": -0.117, "mean_absolute_difference_as_percent_of_the_mean_size": 10.9, "mean_absolute_difference_in_changes_between_members_as_percent_of_their_mean_size": 8.6}, "CCSD(T) against ωB97M-V": {"on_each_member's_sign": {"agree": 11, "disagree": 0}, "on_each_pair's_order": {"agree": 50, "disagree": 1, "too_close_to_tell": 4}, "mean_difference": 0.0373, "mean_absolute_difference_as_percent_of_the_mean_size": 5.0, "mean_absolute_difference_in_changes_between_members_as_percent_of_their_mean_size": 13.4}}}, {"quantity": "the peak of the total cross section for ionisation by electrons, in Å²", "methods_and_checks": ["The binary-encounter-Bethe (BEB) model, on PySCF's Hartree–Fock orbitals with its threshold moved to DFT's ionisation energy, or on G₀W₀'s levels from ωB97X-D3(BJ). Both have core potentials beyond Ne. On 1 measured peak cross section of a transition metal's compound, BEB on Hartree–Fock's levels is off by 0.30 Å² (2.0%), but that is too few to judge."], "members": [{"member": "WCp (X = Cp)", "note": "The sextet of WCp lies too close to its quartet to be sure of its spin. WCp keeps 1 imaginary mode, of up to 73i cm⁻¹, which pushing the atoms that way didn't remove.", "BEB on Hartree–Fock's levels": 17.6, "BEB on G₀W₀'s levels": 20.0}, {"member": "WH (X = H)", "BEB on Hartree–Fock's levels": 7.62, "BEB on G₀W₀'s levels": 8.11}, {"member": "WMe (X = Me)", "BEB on Hartree–Fock's levels": 10.3, "BEB on G₀W₀'s levels": 11.3}, {"member": "WF (X = F)", "BEB on Hartree–Fock's levels": 6.92, "BEB on G₀W₀'s levels": 7.77}, {"member": "WCl (X = Cl)", "BEB on Hartree–Fock's levels": 9.63, "BEB on G₀W₀'s levels": 10.7}, {"member": "WBr (X = Br)", "BEB on Hartree–Fock's levels": 10.6, "BEB on G₀W₀'s levels": 11.7}, {"member": "WI (X = I)", "BEB on Hartree–Fock's levels": 12.1, "BEB on G₀W₀'s levels": 13.2}, {"member": "W(NH2) (X = NH2, amido)", "note": "The methods disagree on the spin of W(NH2): the sextet is lower in PBE0-D3(BJ) and r²SCAN-D4, by up to 0.19 eV. The relaxed W(NH2) is taken as the quartet in every method.", "BEB on Hartree–Fock's levels": 8.6, "BEB on G₀W₀'s levels": 10.7}, {"member": "W(NMe2) (X = NMe2, dimethylamido)", "BEB on Hartree–Fock's levels": 13.5, "BEB on G₀W₀'s levels": 16.5}, {"member": "W(OH) (X = OH, hydroxo)", "note": "The methods disagree on the spin of W(OH): the sextet is lower in PBE0-D3(BJ) and r²SCAN-D4, by up to 0.45 eV. The relaxed W(OH) is taken as the quartet in every method.", "BEB on Hartree–Fock's levels": 7.36, "BEB on G₀W₀'s levels": 9.19}, {"member": "W(OMe) (X = OMe, methoxo)", "note": "The methods disagree on the spin of W(OMe): the sextet is lower in PBE0-D3(BJ) and r²SCAN-D4, by up to 0.33 eV. The relaxed W(OMe) is taken as the quartet in every method.", "BEB on Hartree–Fock's levels": 9.83, "BEB on G₀W₀'s levels": 12.1}], "agreement": {"BEB on G₀W₀'s levels against BEB on Hartree–Fock's levels": {"on_each_member's_sign": {"agree": 11, "disagree": 0}, "on_each_pair's_order": {"agree": 51, "disagree": 3, "too_close_to_tell": 1}, "mean_difference": 1.56, "mean_absolute_difference_as_percent_of_the_mean_size": 15.1, "mean_absolute_difference_in_changes_between_members_as_percent_of_their_mean_size": 26.4}}}, {"quantity": "the mean static electronic polarisability, in Å³", "methods_and_checks": ["ωB97M-V without its VV10 term, in PySCF, with all electrons in x2c-TZVPPall and diffuse functions. The polarisability is the electronic part alone, from the dipole in small static fields. The check that follows covers only the members that are marked as within it. On 16 measured polarisabilities (of hydrides, halides, three metallocenes and OsO4), ωB97M-V is off by a mean of 0.31 Å³ (3.6%), which passes the limit of 6% that was set beforehand, as do its trends."], "members": [{"member": "WCp (X = Cp)", "note": "The sextet of WCp lies too close to its quartet to be sure of its spin. WCp keeps 1 imaginary mode, of up to 73i cm⁻¹, which pushing the atoms that way didn't remove.", "ωB97M-V": 18.2}, {"member": "WH (X = H)", "ωB97M-V": 9.4}, {"member": "WMe (X = Me)", "ωB97M-V": 11.3}, {"member": "WF (X = F)", "ωB97M-V": 8.25}, {"member": "WCl (X = Cl)", "ωB97M-V": 10.5}, {"member": "WBr (X = Br)", "ωB97M-V": 11.7}, {"member": "WI (X = I)", "ωB97M-V": 13.8}, {"member": "W(NH2) (X = NH2, amido)", "note": "The methods disagree on the spin of W(NH2): the sextet is lower in PBE0-D3(BJ) and r²SCAN-D4, by up to 0.19 eV. The relaxed W(NH2) is taken as the quartet in every method.", "ωB97M-V": 12.5}, {"member": "W(NMe2) (X = NMe2, dimethylamido)", "ωB97M-V": 16.6}, {"member": "W(OH) (X = OH, hydroxo)", "note": "The methods disagree on the spin of W(OH): the sextet is lower in PBE0-D3(BJ) and r²SCAN-D4, by up to 0.45 eV. The relaxed W(OH) is taken as the quartet in every method.", "ωB97M-V": 11.0}, {"member": "W(OMe) (X = OMe, methoxo)", "note": "The methods disagree on the spin of W(OMe): the sextet is lower in PBE0-D3(BJ) and r²SCAN-D4, by up to 0.33 eV. The relaxed W(OMe) is taken as the quartet in every method.", "ωB97M-V": 13.1}]}]}